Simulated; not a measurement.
{"formula": "Cs3BaCa2H9", "space_group": "P-3m1", "property": "relaxed structure and formation energy", "method": {"name": "r²SCAN", "program": "dft", "known_error": "On compounds other than oxides and halides in our tests, it missed measured formation enthalpies by 0.06 eV per atom and volumes by 1.6% on average. Its competing phases and elements may have used any of our builds. Put on one zero, their energies agreed within 0.13 meV per atom in nine of ten, but about one magnetic run in fifty ended in another state."}, "notes": ["A learned potential took the relaxation's first steps, and DFT finished it. No distortion of lower symmetry was looked for, except any that an order of spins or orbitals brings, so the crystal may be unstable against one.", "The hull is built from a list of measured and predicted phases of these elements, in the same method. Most of those were relaxed by a learned potential and then loosely by DFT, which in a few left the potential's cell as it was.", "The formation energy leaves out zero-point energy, which matters with so much hydrogen.", "A label such as Cs1 counts that element's sites, in the structure's order.", "The formation energy is relative to bcc Cs, bcc Ba, fcc Ca and H₂ molecules.", "Our list of phases has no other structure of this formula, so none was compared.", "The gap in r²SCAN is typically 20 to 30% too narrow, by our tests."], "values": {"formation_energy_eV_per_atom": -0.475, "energy_above_hull_meV_per_atom": 33, "cohesive_energy_eV_per_atom": 2.43, "band_gap_eV": 3.15, "gap_is_direct": true, "least_direct_gap_eV": 3.15, "density_g_per_cm3": 3.18, "volume_Å3_per_atom": 21.79, "magnetic_order": "none", "dimensions_of_bonding": 3, "is_polar": false, "nearest_neighbours_Å": {"Ca–H": 2.25, "Ba–H": 2.58, "Cs–H": 3.34}, "neighbours": {"Cs1": "12 H (6 at 3.34 and 6 at 3.37 Å) [CsH₁₂ cuboctahedron]", "Cs2": "12 H (3 at 3.34, 6 at 3.37 and 3 at 3.49 Å) [CsH₁₂ cuboctahedron]", "Ba": "6 H at 2.58 Å [BaH₆ octahedron]", "Ca": "6 H (3 at 2.25 and 3 at 2.33 Å) [CaH₆ octahedron]", "H1": "2 Ca at 2.33 Å (180° apart) and 4 Cs (2 at 3.34 and 2 at 3.37 Å)", "H2": "1 Ca at 2.25 Å, 1 Ba at 2.58 Å and 4 Cs (1 at 3.34, 2 at 3.37 and 1 at 3.49 Å)"}, "shortest_distances_of_other_pairs_Å": {"Cs–Ca": 4.0}, "lowest_mixture_of_other_formulas": [{"formula": "Cs2CaH4", "space_group": "I4/mmm", "share_of_atoms": 0.7, "formation_energy_eV_per_atom": -0.448, "structure_is_from": "the Materials Project"}, {"formula": "BaH2", "space_group": "Pnma", "share_of_atoms": 0.2, "formation_energy_eV_per_atom": -0.637, "structure_is_from": "the Materials Project"}, {"formula": "CaH2", "space_group": "Pnma", "share_of_atoms": 0.1, "formation_energy_eV_per_atom": -0.673, "structure_is_from": "the Materials Project"}], "energy_above_that_mixture_meV_per_atom": 33}, "structure": {"cell": {"a": 6.739, "c": 8.31}, "sites": [["Cs", "1a", 0, 0, 0], ["Cs", "2d", "1/3", "2/3", 0.3266], ["Ba", "1b", 0, 0, 0.5], ["Ca", "2d", "1/3", "2/3", 0.8454], ["H", "3e", 0.5, 0, 0], ["H", "6i", 0.1776, 0.8224, 0.6848]], "relaxed_in": "r²SCAN", "before_relaxation": {"source": "a calculated one from the Alexandria database", "space_group": "P-3m1", "cell": {"a": 6.728, "c": 8.322}, "sites": [["Cs", "1a", 0, 0, 0], ["Cs", "2d", "1/3", "2/3", 0.3248], ["Ba", "1b", 0, 0, 0.5], ["Ca", "2d", "1/3", "2/3", 0.8456], ["H", "3e", 0.5, 0, 0], ["H", "6i", 0.1776, 0.8224, 0.685]]}}, "notes_on_the_results": {"notes": ["Through its 6 H, Ba shares corners with 6 Ca. Through its 6 H, Ca shares corners with 3 Ba and 3 Ca (Ca–H–Ca 180°). That count leaves out Cs.", "No moments survive from a start with parallel spins.", "The band gap is direct, at M."]}, "run_times": {"relaxation_and_ground_state": ["The learned potential PET-MAD, first guess at the structure, which DFT may not use (15 atoms): 13 s on 4 vCPUs (AMD EPYC).", "r²SCAN single point, 2 runs (15 atoms): 17 s (36 k-points, spin-polarised) and 19 s (144 k-points) on 4 vCPUs (Intel Xeon).", "r²SCAN relaxation (15 atoms, 36 k-points, 4 steps): 17 s on 4 vCPUs (Intel Xeon).", "r²SCAN single point with band energies, 2 runs (15 atoms, 36 k-points): 8 s (bands at 5 k-points) and 20 s (bands at 24 k-points) on 4 vCPUs (Intel Xeon).", "Together these used 6.3 vCPU-minutes."]}}